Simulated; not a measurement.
{"formula": "CaBiO(CO3)F", "space_group": "Pcca", "property": "phonon spectrum", "method": {"name": "harmonic phonons by finite displacements in r²SCAN", "program": "Our DFT code for the forces and phonopy 4.13 for the interpolation, with our own scripts for the force constants and sums", "known_error": "In our tests of r²SCAN, 11 of 136 crystals with a measured structure had an imaginary mode, and in 7 crystals whose lowest mode was at 20i to 73i cm⁻¹, VASP's lay within 9 cm⁻¹ of it."}, "notes": ["The force constants are from frozen waves at 8 distinct wavevectors, on a superlattice that is at least 10 Å across.", "The LO–TO splitting is from Born charges and ε∞ found by perturbation theory in our DFT code with r²SCAN.", "The optical frequencies at Γ are without the shift of the longitudinal modes.", "The zone's boundary is listed only where a wave doubles the cell.", "The dispersion's lines are in the reciprocal axes of the conventional cell, and run from Γ up to the wave that doubles the primitive cell. A point with * is interpolated, which is least sure for the lowest branches, and can make a real mode imaginary. At ζ = 0 the longitudinal modes have their shift for that direction. Only the lowest and the highest modes are listed, and … stands for the rest.", "A negative frequency is an imaginary one.", "Wavevectors q are in the reciprocal axes of the conventional cell.", "The vibrations are calculated without spin–orbit coupling, which can shift them with such heavy atoms.", "The remaining notes are on the crystal's structure and ground state.", "With spin–orbit coupling a gap in r²SCAN is usually too narrow, so it needn't be nearer the real one than the gap without."], "caution": "Some of these results are doubtful; see the notes after them.", "values": {"has_imaginary_modes": true, "most_imaginary_frequency_cm-1": -50, "most_imaginary_at": "Γ", "highest_frequency_cm-1": 1541, "optical_frequencies_at_gamma_cm-1": [-50, -44, -33, 26, 34, 64, 72, 76, 79, 98, 103, 104, 106, 108, 108, 113, 126, 136, 143, 149, 155, 156, 165, 173, 176, 177, 180, 183, 189, 195, 196, 198, 199, 200, 204, 205, 208, 218, 239, 244, 253, 254, 255, 259, 260, 261, 266, 278, 285, 297, 315, 320, 321, 322, 323, 347, 357, 361, 362, 372, 381, 396, 403, 426, 499, 501, 551, 552, 559, 681, 681, 684, 685, 695, 695, 695, 695, 852, 852, 852, 852, 1078, 1078, 1081, 1082, 1348, 1348, 1409, 1486, 1507, 1507, 1508, 1508], "highest_longitudinal_frequency_at_gamma_cm-1": 1539, "frequencies_at_zone_boundary_cm-1": {"q = (0, 1/2, 0)": [-48, -42, -28, -10, 19, 35, 37, 51, 54, 68, 76, 79, 84, 98, 104, 104, 106, 107, 109, 127, 136, 144, 149, 163, 164, 172, 174, 175, 178, 180, 181, 190, 190, 196, 197, 198, 199, 204, 205, 208, 240, 245, 253, 254, 255, 259, 260, 261, 267, 277, 278, 285, 297, 317, 319, 320, 322, 323, 347, 357, 361, 362, 372, 396, 403, 426, 466, 499, 501, 551, 552, 573, 681, 681, 685, 685, 695, 695, 695, 695, 852, 852, 852, 852, 1078, 1078, 1082, 1082, 1348, 1348, 1486, 1486, 1507, 1507, 1508, 1508], "q = (0, 0, 1/2)": [21, 21, 55, 55, 75, 75, 79, 79, 93, 93, 97, 97, 109, 109, 128, 128, 130, 130, 142, 142, 150, 150, 155, 155, 166, 166, 167, 167, 186, 186, 197, 197, 204, 204, 211, 211, 212, 212, 226, 226, 242, 242, 247, 247, 254, 254, 268, 268, 285, 285, 286, 286, 289, 289, 302, 302, 337, 337, 388, 388, 390, 390, 400, 400, 421, 421, 439, 439, 506, 506, 536, 536, 682, 682, 682, 682, 698, 698, 698, 698, 856, 856, 857, 857, 1079, 1079, 1079, 1079, 1362, 1362, 1368, 1368, 1525, 1525, 1534, 1534], "q = (0, 1/2, 1/2)": [27, 27, 56, 56, 72, 72, 82, 82, 88, 88, 104, 104, 118, 118, 120, 120, 126, 126, 138, 138, 159, 159, 159, 159, 159, 159, 171, 171, 179, 179, 201, 201, 202, 202, 210, 210, 213, 213, 225, 225, 242, 242, 247, 247, 253, 253, 270, 270, 285, 285, 286, 286, 289, 289, 302, 302, 337, 337, 388, 388, 389, 389, 400, 400, 421, 421, 439, 439, 505, 505, 536, 536, 681, 681, 682, 682, 698, 698, 698, 698, 857, 857, 857, 857, 1079, 1079, 1079, 1079, 1365, 1365, 1365, 1365, 1525, 1525, 1534, 1534], "q = (1/2, 0, 0)": [29, 29, 55, 55, 75, 75, 79, 79, 93, 93, 95, 95, 107, 107, 128, 128, 141, 141, 142, 142, 147, 147, 155, 155, 167, 167, 167, 167, 186, 186, 197, 197, 207, 207, 207, 207, 212, 212, 232, 232, 236, 236, 248, 248, 265, 265, 266, 266, 268, 268, 288, 288, 290, 290, 298, 298, 344, 344, 381, 381, 396, 396, 401, 401, 418, 418, 442, 442, 506, 506, 535, 535, 682, 682, 682, 682, 698, 698, 698, 698, 856, 856, 857, 857, 1079, 1079, 1079, 1079, 1362, 1362, 1368, 1368, 1526, 1526, 1534, 1534], "q = (1/2, 1/2, 0)": [29, 29, 55, 55, 74, 74, 81, 81, 85, 85, 102, 102, 116, 116, 127, 127, 130, 130, 143, 143, 146, 146, 154, 154, 159, 159, 181, 181, 184, 184, 197, 197, 207, 207, 207, 207, 212, 212, 232, 232, 236, 236, 248, 248, 265, 265, 266, 266, 268, 268, 288, 288, 291, 291, 297, 297, 344, 344, 381, 381, 396, 396, 400, 400, 419, 419, 442, 442, 505, 505, 535, 535, 681, 681, 682, 682, 698, 698, 698, 698, 857, 857, 857, 857, 1079, 1079, 1079, 1079, 1365, 1365, 1365, 1365, 1526, 1526, 1534, 1534], "q = (1/2, 1/2, 1/2)": [51, 51, 51, 51, 69, 69, 69, 69, 90, 90, 90, 90, 147, 147, 147, 147, 150, 150, 150, 150, 153, 153, 153, 153, 159, 159, 159, 159, 173, 173, 173, 173, 191, 191, 191, 191, 252, 252, 252, 252, 259, 259, 259, 259, 265, 265, 265, 265, 291, 291, 291, 291, 324, 324, 324, 324, 364, 364, 364, 364, 423, 423, 423, 423, 435, 435, 435, 435, 481, 481, 481, 481, 683, 683, 683, 683, 699, 699, 699, 699, 853, 853, 853, 853, 1079, 1079, 1079, 1079, 1355, 1355, 1355, 1355, 1529, 1529, 1529, 1529], "q = (1/2, 0, 1/2)": [51, 51, 51, 51, 66, 66, 66, 66, 93, 93, 93, 93, 146, 146, 146, 146, 149, 149, 149, 149, 155, 155, 155, 155, 160, 160, 160, 160, 174, 174, 174, 174, 189, 189, 189, 189, 252, 252, 252, 252, 260, 260, 260, 260, 265, 265, 265, 265, 291, 291, 291, 291, 324, 324, 324, 324, 364, 364, 364, 364, 423, 423, 423, 423, 435, 435, 435, 435, 481, 481, 481, 481, 683, 683, 683, 683, 699, 699, 699, 699, 853, 853, 853, 853, 1079, 1079, 1079, 1079, 1355, 1355, 1355, 1355, 1529, 1529, 1529, 1529]}, "dispersion_cm-1": {"(ζ, 0, 0)": {"ζ = 0": [-44, -33, -12, 0, 0, 0, 26, 54, 64, 72, 76, 79, 102, 103, 104, 106, 108, "…", 1486, 1507, 1508, 1508, 1538], "ζ = 1/4*": [8, 20, 34, 34, 53, 62, 66, 73, 84, 85, 86, 98, 100, 108, 109, "…", 1429, 1514, 1518, 1522, 1540], "ζ = 1/2": [29, 29, 55, 55, 75, 75, 79, 79, 93, 93, 95, 95, 107, 107, 128, 128, 141, 141, 142, 142, 147, 147, 155, 155, 167, 167, 167, 167, 186, 186, 197, 197, "…", 1079, 1079, 1362, 1362, 1368, 1368, 1526, 1526, 1534, 1534]}, "(0, ζ, 0)": {"ζ = 0": [-50, -44, -33, 0, 0, 0, 26, 34, 64, 72, 76, 79, 98, 103, 104, 108, 108, "…", 1486, 1507, 1507, 1508, 1508], "ζ = 1/4*": [-49, -43, -30, -6, 16, 21, 31, 44, 56, 66, 74, 91, 92, 100, 103, "…", 1486, 1507, 1507, 1508, 1508], "ζ = 1/2": [-48, -42, -28, -10, 19, 35, 37, 51, 54, 68, 76, 79, 84, 98, 104, 104, "…", 1486, 1507, 1507, 1508, 1508]}, "(0, 0, ζ)": {"ζ = 0": [-50, -44, 0, 0, 0, 26, 34, 56, 64, 76, 79, 79, 98, 103, 104, 106, 108, "…", 1486, 1507, 1507, 1508, 1539], "ζ = 1/4*": [-23, -21, 34, 47, 58, 59, 62, 78, 86, 87, 90, 92, 96, 106, 106, "…", 1430, 1514, 1518, 1521, 1541], "ζ = 1/2": [21, 21, 55, 55, 75, 75, 79, 79, 93, 93, 97, 97, 109, 109, 128, 128, 130, 130, 142, 142, 150, 150, 155, 155, 166, 166, 167, 167, 186, 186, "…", 1079, 1079, 1362, 1362, 1368, 1368, 1525, 1525, 1534, 1534]}}, "density_of_states": {"bin_width_cm-1": 100, "percent_of_modes": [12, 24, 19, 11, 6, 3, 8, 0, 4, 0, 4, 0, 0, 4, 1, 4], "percent_imaginary": 0.5}, "mean_frequency_cm-1": null, "zero_point_energy_meV_per_atom": null, "vibrational_entropy_J_per_K_mol_atoms": null, "isochoric_heat_capacity_J_per_K_mol_atoms": null}, "structure": {"cell": {"a": 5.354, "b": 13.591, "c": 5.359}, "sites": [["Ca", "4c", 0, 0.4006, 0.25], ["Bi", "4c", 0, 0.0945, 0.25], ["C", "4c", 0, 0.7439, 0.25], ["O", "4c", 0, 0.8406, 0.25], ["O", "4d", 0.25, 0, 0.0027], ["O", "8f", 0.1482, 0.3007, 0.8973], ["F", "4e", 0.25, 0.5, 0.0125]], "relaxed_in": "r²SCAN", "starting_structure": "a measured one from the Crystallography Open Database"}, "ground_state": {"method": "r²SCAN", "program": "our DFT code", "energy_above_hull_meV_per_atom": 0, "magnetic_order": "none"}, "notes_on_the_results": {"notes": ["There are imaginary modes at 2 of the 8 wavevectors that were calculated. The lowest calculated mode is 50i cm⁻¹ at Γ. It has 47% of its kinetic energy on O and 42% on Bi. O moves furthest. So the crystal would distort at 0 K, unless zero-point motion prevents it. Heat can make such a structure stable, which harmonic phonons can't show.", "The sums over the modes don't count as values, since they need every mode to be real. With every imaginary mode, which is 0.5% of all, taken as a real one of the same size, the sums over the zone give a mean frequency of 433 cm⁻¹, a zero-point energy of 80.6 meV per atom, and at 298 K an entropy of 21.7 and a heat capacity of 17.9 J/(K·mol of atoms). The lowest gap in the spectrum runs from 573 to 681 cm⁻¹.", "The remaining notes are on the crystal's structure and ground state.", "Without spin–orbit coupling, a wide gap in r²SCAN of an oxide of Bi is typically within about 10% of the measured edge of absorption."]}, "run_times": {"this_property": ["Our DFT code, r²SCAN single point (32 atoms, 64 k-points): 48 s on 4 vCPUs (AMD EPYC).", "Our DFT code, r²SCAN single point, 119 runs: from 15 s (32 atoms, 64 k-points) to 99 s (64 atoms, 32 k-points) on 16 vCPUs (AMD EPYC), summing to 1.8 h.", "Our DFT code, r²SCAN DFPT permittivity and Born charges with their ground state (32 atoms, 36 k-points, further k-points of its own for the field's response): 50 s on 16 vCPUs (AMD EPYC).", "phonopy, phonon spectrum and thermal properties from given force constants (32 atoms): 16 s on 4 vCPUs (Intel Xeon).", "phonopy, phonon density of states from given force constants (32 atoms): 2 s on 4 vCPUs (Intel Xeon).", "phonopy, phonon dispersion from given force constants (32 atoms): 2 s on 4 vCPUs (Intel Xeon).", "Together these used 30 vCPU-hours."]}}